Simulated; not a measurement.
{"formula": "K2Y2PaSe6", "space_group": "C2/m", "property": "magnetic ground state among collinear orders", "method": {"name": "r²SCAN+rVV10", "program": "dft", "known_error": "On compounds of Ce, Yb and the actinides in our tests, it told rightly whether a magnet has a net moment or is an antiferromagnet in 29 of 41, and gave moments to 30 of 43 that have no magnetic order. Its competing phases and elements may have used any of our builds. Put on one zero, their energies agreed within 0.13 meV per atom in nine of ten, but about one magnetic run in fifty ended in another state."}, "notes": ["The moments are spins alone, and a site's is that within a sphere whose radius is about 0.4 of its atom's shortest bond.", "The values with spin–orbit coupling rest on a further run, with no atom moved and the spins started along c. All the others leave it out.", "Few compounds of Pa have been made, so a missing competing phase is likelier than usual.", "A partly filled 5f shell has several states in r²SCAN, and a calculation can end in one that is up to 0.1 eV per atom above the lowest, with another gap and another ranking of the magnetic orders.", "The moments on protactinium are the spins alone, without the orbital moment, which opposes the spin and is usually as large or larger. The real moments on protactinium, and their order, may be quite different, or they may vanish.", "r²SCAN puts the filled 5f levels of protactinium too high and the empty ones too low, so the real gap may be much wider than r²SCAN's.", "With spin–orbit coupling a gap in r²SCAN+rVV10 is usually too narrow, so it needn't be nearer the real one than the gap without."], "caution": "Some of these results are doubtful; see the notes after them.", "structure": {"cell": {"a": 7.205, "b": 12.474, "c": 8.041, "beta": 107.48}, "sites": [["K", "4g", 0, 0.1675, 0], ["Y", "4h", 0, 0.3335, 0.5], ["Pa", "2c", 0, 0, 0.5], ["Se", "4i", 0.2637, 0, 0.2948], ["Se", "8j", 0.2348, 0.1664, 0.7053]], "relaxed_in": "r²SCAN+rVV10", "starting_structure": "a calculated one from the Alexandria database"}, "values": {"magnetic_order": "ferromagnetic", "kind_of_order_is_decided_in_this_method": false, "net_moment_μB_per_formula_unit": 1.0, "magnetisation_T": 0.034, "site_moments_μB": {"Pa": 0.96}, "with_spin_orbit": {"sizes_of_spin_moments_μB": {"Pa": 0.88}, "net_spin_moment_μB_per_formula_unit": 0.93}, "without_it_on_the_same_k_points": {"sizes_of_spin_moments_μB": {"Pa": 0.96}, "net_spin_moment_μB_per_formula_unit": 1.0}, "list_of_orders": [{"order": "parallel spins", "energy_meV_per_magnetic_atom": 0}, {"order": "spins opposed in none of the Pa–Pa pairs at 7.20 Å and all at 8.04 Å", "energy_meV_per_magnetic_atom": 0.0}, {"order": "spins opposed in 2/3 of the Pa–Pa pairs at 7.20 Å and none at 8.04 Å", "energy_meV_per_magnetic_atom": 1.8}, {"order": "spins opposed in 2/3 of the Pa–Pa pairs at 7.20 Å and all at 8.04 Å", "energy_meV_per_magnetic_atom": 1.8}]}, "ground_state": {"method": "r²SCAN+rVV10", "program": "dft", "energy_above_hull_meV_per_atom": 14}, "notes_on_the_results": {"notes": ["By their coarse meshes of k-points, the list's energies can be several meV off.", "The magnetic order is undecided, since the lowest states are too close to rank with confidence. One of them has opposed spins and no net moment, and the values are for another.", "This is the lowest state found from seven collinear starts. The list's distances and energies, per Pa, are from rougher runs with fewer k-points, on the structure relaxed from parallel spins. With the full k-points, and relaxed only where that promised a gain, the best other state lies within 0.1 meV per Pa of it. In the rougher runs, an opposed order at +1.8 meV per Pa has a gap in r²SCAN+rVV10 that is 0.06 eV wider than parallel spins'. The list leaves out the state without moments, which lies at +470."]}}